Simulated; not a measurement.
{"formula": "C5H5ClCuN2O3", "space_group": "C2/c", "property": "orbital make-up of the electronic states", "method": {"name": "r²SCAN+rVV10, with Löwdin's projections of the states", "program": "our DFT code", "known_error": "In our tests on 61 crystals, our DFT code and VASP agreed within 0.05 eV on a centre and 1 point on a share nine times in ten, but another choice of orbitals often changes a share by 10 to 60% of itself, and typically moves a centre by 0.1 eV, or by 0.3 for an early metal's d and 0.7 for a metal's p."}, "notes": ["Our DFT code projects the states on free atoms' orbitals, made orthogonal by Löwdin's method, and our own script averages over energy, so counts and shares are approximate.", "A shell's centre is the mean energy of the middle 80% of its filled states, over all its element's atoms, and its marks are the means around their 10% and 90% points. Its count includes its share of the bonds, so a formally empty shell has one too.", "What a shell has below the lowest energy that is counted, as in the 2s bands of N, O and F, is left out, so its count can be short.", "Energies are from the valence-band top, and states are counted down to −12 eV. A shell may have gaps between its marks, so its centre is a mean and needn't be a level. Weight in a distant band can pull a mark far out, and the centre too.", "The shares of the highest filled and the lowest empty state are means over any states that are degenerate with them. Those within 0.3 eV can differ, since a flatter band nearby can outweigh that state.", "The rest of the states lies in shells that aren't named, such as most elements' outer s, or in no orbital, as between the atoms. Most metals' empty p shells aren't projected on, so their neighbours' counts and shares take in part of that weight.", "The remaining notes are on the crystal's structure and ground state.", "r²SCAN binds monovalent Cu in oxides too weakly against divalent Cu and the metal, by about 0.1 eV for each Cu atom in our test against measurement. So it makes Cu₂O unstable against CuO and Cu, though the real one is stable. r²SCAN binds monovalent Cu in halides too weakly against divalent Cu and the metal, by 0.3 to 0.5 eV for each Cu atom in our tests against measurement. So it makes the real CuCl, CuBr and CuI unstable, and halides with less Cu too stable.", "Without a U, the gap in r²SCAN+rVV10 of a compound with moments on an open d shell can be several times too narrow.", "r²SCAN+rVV10 can choose the wrong magnetic order, or give one to a crystal that really has none."], "caution": "The crystal's structure or ground state is in some doubt; see the notes after the results.", "values": {"filled_shells": {"Cu 3d": {"electrons_per_atom": 9.3, "centre_eV": -2.11, "lower_mark_eV": -4.3, "upper_mark_eV": -0.4}, "C 2p": {"electrons_per_atom": 2.2, "centre_eV": -5.8, "lower_mark_eV": -9.2, "upper_mark_eV": -1.9}, "O 2p": {"electrons_per_atom": 4.8, "centre_eV": -3.85, "lower_mark_eV": -7.9, "upper_mark_eV": -1.2}, "N 2p": {"electrons_per_atom": 3.2, "centre_eV": -5.37, "lower_mark_eV": -9.0, "upper_mark_eV": -2.4}, "H 1s": {"electrons_per_atom": 0.5, "centre_eV": -6.71, "lower_mark_eV": -8.8, "upper_mark_eV": -4.1}, "Cl 3p": {"electrons_per_atom": 5.6, "centre_eV": -1.47, "lower_mark_eV": -3.3, "upper_mark_eV": -0.4}}, "shares_within_0.3_eV_of_the_valence_band_top_percent": {"Cu 3d": 42, "Cl 3p": 22, "O 2p": 17, "N 2p": 9, "C 2p": 3, "H 1s": 1, "the rest": 6}, "shares_within_0.3_eV_of_the_conduction_band_bottom_percent": {"Cu 3d": 55, "N 2p": 12, "Cl 3p": 12, "O 2p": 8, "C 2p": 4, "H 1s": 1, "the rest": 7}, "shares_of_the_highest_filled_state_percent": {"Cu 3d": 33, "Cl 3p": 22, "O 2p": 17, "N 2p": 15, "C 2p": 5, "H 1s": 1, "the rest": 7}, "shares_of_the_lowest_empty_state_percent": {"Cu 3d": 57, "N 2p": 12, "Cl 3p": 11, "O 2p": 9, "C 2p": 3, "H 1s": 1, "the rest": 7}}, "structure": {"cell": {"a": 17.973, "b": 6.124, "c": 13.295, "beta": 104.48}, "sites": [["Cu", "8f", 0.1168, 0.0653, 0.1432], ["C", "8f", 0.0838, 0.2027, 0.9203], ["C", "8f", 0.0896, 0.1714, 0.8193], ["C", "8f", 0.1373, 0.1355, 0.4642], ["C", "8f", 0.1395, 0.1718, 0.3619], ["C", "8f", 0.1691, 0.2921, 0.5509], ["O", "8f", 0.1624, 0.2289, 0.64], ["O", "8f", 0.2002, 0.4622, 0.5327], ["O", "8f", 0.2321, 0.2052, 0.1719], ["N", "8f", 0.1087, 0.0494, 0.9919], ["N", "8f", 0.1165, 0.0166, 0.2907], ["H", "8f", 0.0598, 0.35, 0.9444], ["H", "8f", 0.0738, 0.299, 0.7611], ["H", "8f", 0.1609, 0.3241, 0.3385], ["H", "8f", 0.227, 0.3404, 0.131], ["H", "8f", 0.2333, 0.2683, 0.76], ["Cl", "8f", 0.0377, 0.3508, 0.1321]], "relaxed_in": "r²SCAN+rVV10", "starting_structure": "a measured one from the Crystallography Open Database"}, "ground_state": {"method": "r²SCAN+rVV10", "program": "our DFT code", "energy_above_hull_meV_per_atom": 198, "magnetic_order": "antiferromagnetic", "kind_of_order_is_decided_in_this_method": false}, "notes_on_the_results": {"notes": ["The remaining notes are on the crystal's structure and ground state.", "Its volume ends 6% smaller than in the measured structure from which it began. The calculation leaves out thermal and zero-point expansion.", "The magnetic order is undecided, since the lowest states are too close to rank with confidence.", "The gap depends on the order: in r²SCAN+rVV10 and on the same k-points, another state, with a net moment of 0.5 μB per formula unit, has a gap that is 0.06 eV narrower."]}, "run_times": {"this_property": ["Our DFT code, r²SCAN+rVV10 single point with density of states (68 atoms, 75 k-points, 500-point k-mesh for the density of states, spin-polarised): 16 min on 16 vCPUs (AMD EPYC)."]}}